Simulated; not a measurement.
{"formula": "Ca3Au6Zn5", "space_group": "Pmmn", "property": "Bader charges", "method": {"name": "r²SCAN, with Bader's analysis of the density", "program": "our DFT code", "known_error": "In our tests on over 100 crystals, our DFT code's and VASP's mean charges of an element differed by 0.01 e in the median, and by about 0.3 e at most, in perchlorates, where our DFT code's match a calculation with all the electrons."}, "notes": ["Sites are numbered by element in the order of the structure's list, and are given only where an element's atoms differ by 0.05 e or more.", "A Bader charge is not an oxidation state: in a salt it's usually smaller, and in an alloy it also counts how the atoms share the space.", "Our own script averages the atoms' charges, and gives any maximum of the density on a bond between two like atoms of a non-metal or metalloid to those atoms.", "Electrons between the atoms, as in an electride, count as an atom's unless the density has a maximum there.", "The values leave out spin–orbit coupling."], "structure": {"origin_choice": 2, "cell": {"a": 4.454, "b": 13.365, "c": 9.098}, "sites": [["Ca", "2a", 0.25, 0.25, 0.2451], ["Ca", "4e", 0.25, 0.551, 0.2492], ["Au", "2b", 0.25, 0.75, 0.0529], ["Au", "2b", 0.25, 0.75, 0.4295], ["Au", "4e", 0.25, 0.1163, 0.9669], ["Au", "4e", 0.25, 0.5788, 0.6162], ["Zn", "2a", 0.25, 0.25, 0.7474], ["Zn", "4e", 0.25, 0.1179, 0.5327], ["Zn", "4e", 0.25, 0.578, 0.898]], "relaxed_in": "r²SCAN", "starting_structure": "a calculated one from the Alexandria database"}, "values": {"mean_charges_e": {"Ca": 1.45, "Au": -0.92, "Zn": 0.23}, "charges_of_unlike_sites_e": {"Au1": -0.63, "Au2": -0.83, "Au3": -0.93, "Au4": -1.09, "Zn1": 0.28, "Zn2": 0.16, "Zn3": 0.29}, "mean_basin_volumes_Å3": {"Ca": 13.6, "Au": 25.6, "Zn": 15.3}}, "ground_state": {"method": "r²SCAN", "program": "our DFT code", "energy_above_hull_meV_per_atom": 18, "magnetic_order": "none"}, "run_times": {"this_property": ["Our DFT code, r²SCAN single point with Bader charges (28 atoms, 162 k-points): 45 s on 16 vCPUs (Intel Xeon)."]}}